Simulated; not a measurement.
{"material": "Pnma NiGe(001) on I4/mmm NbGa₃(112)", "family": "joints between two conductors", "design": {"substrate": "NbGa3", "film": "NiGe", "fit": 1}, "method": "One abrupt interface between two stoichiometric slabs in vacuum, at 0 K, with the film strained to the substrate. Indices are on the axes of each space group's standard setting. Each crystal was relaxed beforehand in r²SCAN+rVV10 in VASP. The learned potential PET-MAD ranked its faces and endings, and with D3 chose the arrangement, and but for magnetic metals and some other magnets set the film's thinning and inner displacements and each slab's far face, which DFT holds as they are. r²SCAN+rVV10 in our DFT code (PAW, 480 eV, dipole correction) relaxed up to 6 Å on each side of the interface, and the same atoms of each slab alone, for up to three pairs of endings. The values are those of the pair with the highest work of separation less the cost of its two cuts, which is the potential's less what the bare slabs gain in DFT.", "check_against_measurements": {"summary": "The works were compared with published values for 30 pairs. The 6 pairs of solid elements, whose values rest on estimated surface energies, were 0.27 J/m² off (root mean square), but the 24 of a metal on a carbide, nitride or boride, mostly measured as liquid drops and then raised by 28% (the median by which the solid metals' calculated surface energies exceed their liquids' measured surface tensions), were 1.3 J/m² too high on average, and their differences hardly beat predicting none (1.15 against 1.26 J/m²). The work functions of 41 faces, nearly all of elements, were 0.31 eV off, and 0.11 eV too low on average. Works between other compounds, and the distance, are unchecked. About a fifth of the library was added after this comparison: most of its magnets, ordered alloys and semimetals, every crystal of over 24 atoms, and those with Pr, Nd or a noble gas.", "properties": {"work of separation": {"bar": "missed, with an error in a change of 1.18 J/m², against a bar of 0.45 and 1.44 for predicting no change", "least_change_taken_as_resolved": "1.45 J/m²"}, "contact potential": {"bar": "missed, with an error in a change of 0.41 eV, against a bar of 0.30 and 0.82 for predicting no change", "least_change_taken_as_resolved": "0.45 eV"}}}, "warnings": ["Nothing tests how far the two crystals would react in time, or whether this interface could be grown. Other faces, endings or oxygen contents can give very different values."], "substrate": {"formula": "NbGa3", "space_group": "I4/mmm", "lattice_lengths_A": [3.779, 3.779, 8.69], "face": "(112)", "cells_in_the_ending": 1, "outer_planes_before_relaxing": "NbGa₃, NbGa₃ at 2.3 Å", "on_the_relaxed_bare_face": "each element's outermost atom lies at a depth of 0.0 Å for Ga and 0.5 Å for Nb", "bare_work_function_eV": 4.35}, "film": {"formula": "NiGe", "space_group": "Pnma", "lattice_lengths_A": [5.315, 3.426, 5.777], "face": "(001)", "cells_in_the_ending": 1, "outer_planes_before_relaxing": "Ge, Ni at 0.6 Å, Ni at 1.3 Å, Ge at 1.9 Å", "on_the_relaxed_bare_face": "each element's outermost atom lies at a depth of 0.0 Å for Ge and 0.7 Å for Ni", "note": "The lattice lengths are the unstrained crystal's, and the bare levels the strained film's.", "bare_work_function_eV": 4.61}, "fit": "3 cells of NiGe(001) on 2 of NbGa₃(112), with [100] along [1-10], in 54.5 Å² and 96 atoms; the film is strained by +0.5% and −0.7% in the plane and −0.1% along its normal", "values": {"work_of_separation_J_per_m2": 2.47, "shortest_distance_across_A": 2.44, "contact_potential_eV": 0.26}, "standard_errors": {}, "definitions": {"work_of_separation_J_per_m2": "The energy to part the interface into two relaxed slabs, with the film still strained.", "shortest_distance_across_A": "The shortest distance between an atom of the substrate and one of the film.", "contact_potential_eV": "The film's work function less the substrate's, on the bare faces that join."}, "search": ["the learned potential PET-MAD, with D3's dispersion, relaxed 32 placings, and has a work of separation of 2.60 J/m² for this one", "NbGa₃ ends, before relaxing and in one cell of its face, in NbGa₃, NbGa₃ at 2.3 Å", "NiGe ends, before relaxing and in one cell of its face, in Ge, Ni at 0.6 Å, Ni at 1.3 Å, Ge at 1.9 Å"], "other_endings": [], "bonding": "shortest distance across 2.44 Å (Ni–Ga, the film's atom first); contacts within 1.17 times their covalent radii and 0.7 Å of both atoms' shortest: Ni–Ga 11.0 per nm² at 2.44–2.81 Å, Ge–Nb 5.5 per nm² at 2.52–2.72 Å, Ge–Ga 9.2 per nm² at 2.57–2.69 Å, Ni–Nb 7.3 per nm² at 2.85–3.30 Å", "structure": {"cell_A": [[0.0, 5.344, 0.0], [-10.202, 0.0, 0.0], [0.0, 0.0, 38.4]], "symbols": "Nb Ga Ga Ga Nb Ga Ga Ga Nb Ga Ga Ga Nb Ga Ga Ga Nb Ga Ga Ga Nb Ga Ga Ga Nb Ga Ga Ga Nb Ga Ga Ga Nb Ga Ga Ga Nb Ga Ga Ga Nb Ga Ga Ga Nb Ga Ga Ga Ge Ni Ni Ge Ge Ni Ni Ge Ge Ni Ni Ge Ge Ni Ni Ge Ge Ni Ni Ge Ge Ni Ni Ge Ge Ni Ni Ge Ge Ni Ni Ge Ge Ni Ni Ge Ge Ni Ni Ge Ge Ni Ni Ge Ge Ni Ni Ge", "substrate_atoms": 48, "positions_from_the_learned_potential_A": [[-1.86, 2.67, 7.68], [-1.89, 5.34, 7.16], [-4.44, 1.39, 7.51], [-4.44, 3.96, 7.52], [-0.5, 5.34, 9.82], [-0.41, 2.67, 9.83], [-3.03, 4.03, 9.8], [-3.03, 1.31, 9.79], [-4.2, 2.67, 12.11], [-4.2, 0.0, 12.11], [-1.65, 1.34, 12.11], [-1.65, 4.01, 12.11], [-2.82, 0.0, 14.34], [-2.79, 2.67, 14.39], [-0.26, 4.01, 14.35], [-0.25, 1.34, 14.37], [-1.36, 2.69, 16.65], [-1.49, 0.03, 16.6], [-3.95, 1.33, 16.72], [-3.97, 3.97, 16.64], [-5.09, 5.24, 18.92], [-0.04, 2.64, 19.42], [-2.52, 3.98, 18.76], [-2.47, 1.35, 18.98], [-6.97, 2.67, 7.68], [-6.99, 5.34, 7.16], [-9.54, 1.39, 7.51], [-9.55, 3.96, 7.52], [-5.6, 5.34, 9.82], [-5.51, 2.67, 9.83], [-8.13, 4.03, 9.8], [-8.13, 1.31, 9.79], [-9.3, 2.67, 12.11], [-9.3, 0.0, 12.11], [-6.75, 1.34, 12.11], [-6.75, 4.01, 12.11], [-7.89, 0.0, 14.36], [-7.86, 2.67, 14.41], [-5.35, 4.01, 14.39], [-5.35, 1.33, 14.4], [-6.45, 2.63, 16.75], [-6.52, 5.31, 16.67], [-9.04, 1.34, 16.63], [-9.07, 4.0, 16.58], [-0.01, 0.02, 18.73], [-5.04, 2.59, 19.48], [-7.73, 3.98, 18.77], [-7.75, 1.35, 18.93], [-1.7, 2.88, 31.24], [-3.4, 1.38, 30.68], [-3.4, 3.98, 30.09], [-1.7, 0.22, 29.57], [-3.4, 2.31, 28.48], [-1.7, 3.92, 27.9], [-1.7, 1.22, 27.24], [-3.4, 4.95, 26.61], [-1.73, 2.9, 25.63], [-3.44, 1.28, 24.97], [-3.44, 3.92, 24.33], [-1.71, 0.25, 23.76], [-3.39, 2.23, 22.64], [-1.8, 3.87, 22.28], [-1.47, 1.21, 21.35], [-3.32, 5.06, 20.98], [-5.1, 2.88, 31.24], [-6.8, 1.38, 30.68], [-6.8, 3.98, 30.09], [-5.1, 0.22, 29.57], [-6.8, 2.31, 28.48], [-5.1, 3.92, 27.9], [-5.1, 1.22, 27.24], [-6.8, 4.95, 26.61], [-5.1, 2.89, 25.64], [-6.77, 1.28, 24.97], [-6.77, 3.92, 24.34], [-5.11, 0.18, 23.66], [-6.83, 2.22, 22.64], [-5.13, 3.84, 21.97], [-5.11, 1.18, 21.45], [-6.89, 5.08, 20.94], [-8.5, 2.88, 31.24], [-0.0, 1.38, 30.68], [-0.0, 3.98, 30.09], [-8.5, 0.22, 29.57], [-0.0, 2.31, 28.48], [-8.5, 3.92, 27.9], [-8.5, 1.22, 27.24], [-0.0, 4.95, 26.61], [-8.47, 2.9, 25.63], [-0.0, 1.3, 25.03], [-0.0, 3.96, 24.39], [-8.5, 0.25, 23.77], [-10.2, 2.33, 22.77], [-8.39, 3.89, 22.28], [-8.73, 1.22, 21.33], [-10.2, 4.69, 21.15]], "relaxed_positions_A": [[-1.86, 2.67, 7.68], [-1.89, 5.34, 7.16], [-4.44, 1.39, 7.51], [-4.44, 3.96, 7.52], [-0.5, 5.34, 9.82], [-0.41, 2.67, 9.83], [-3.03, 4.03, 9.8], [-3.03, 1.31, 9.79], [-4.2, 2.67, 12.11], [-4.2, 0.0, 12.11], [-1.65, 1.34, 12.11], [-1.65, 4.01, 12.11], [-2.82, -0.0, 14.36], [-2.81, 2.67, 14.41], [-0.26, 4.0, 14.36], [-0.25, 1.33, 14.38], [-1.39, 2.69, 16.66], [-1.51, 0.03, 16.64], [-3.97, 1.34, 16.73], [-4.01, 3.98, 16.65], [-5.12, 5.24, 18.95], [-0.11, 2.66, 19.43], [-2.57, 3.98, 18.78], [-2.52, 1.35, 18.99], [-6.97, 2.67, 7.68], [-6.99, 5.34, 7.16], [-9.54, 1.39, 7.51], [-9.55, 3.96, 7.52], [-5.6, 5.34, 9.82], [-5.51, 2.67, 9.83], [-8.13, 4.03, 9.8], [-8.13, 1.31, 9.79], [-9.3, 2.67, 12.11], [-9.3, 0.0, 12.11], [-6.75, 1.34, 12.11], [-6.75, 4.01, 12.11], [-7.9, -0.01, 14.38], [-7.88, 2.66, 14.43], [-5.36, 4.0, 14.37], [-5.35, 1.33, 14.4], [-6.49, 2.62, 16.77], [-6.54, 5.3, 16.7], [-9.07, 1.34, 16.66], [-9.12, 3.99, 16.6], [-0.05, 0.02, 18.79], [-5.11, 2.59, 19.5], [-7.77, 3.98, 18.81], [-7.76, 1.35, 18.97], [-1.71, 2.9, 31.27], [-3.41, 1.4, 30.72], [-3.41, 4.0, 30.13], [-1.71, 0.24, 29.6], [-3.41, 2.33, 28.51], [-1.71, 3.94, 27.93], [-1.71, 1.24, 27.28], [-3.41, 4.97, 26.64], [-1.74, 2.93, 25.66], [-3.43, 1.29, 24.99], [-3.47, 3.93, 24.36], [-1.71, 0.27, 23.78], [-3.4, 2.24, 22.65], [-1.83, 3.89, 22.3], [-1.44, 1.23, 21.33], [-3.32, 5.13, 20.99], [-5.11, 2.9, 31.27], [-6.81, 1.4, 30.72], [-6.81, 4.0, 30.13], [-5.11, 0.24, 29.6], [-6.81, 2.33, 28.51], [-5.11, 3.94, 27.93], [-5.11, 1.24, 27.28], [-6.81, 4.97, 26.64], [-5.11, 2.91, 25.68], [-6.79, 1.3, 25.01], [-6.76, 3.93, 24.37], [-5.12, 0.2, 23.69], [-6.85, 2.23, 22.68], [-5.14, 3.88, 21.95], [-5.14, 1.19, 21.49], [-6.93, 5.11, 20.96], [-8.51, 2.9, 31.27], [-0.01, 1.4, 30.72], [-0.01, 4.0, 30.13], [-8.51, 0.24, 29.6], [-0.01, 2.33, 28.51], [-8.51, 3.94, 27.93], [-8.51, 1.24, 27.28], [-0.01, 4.97, 26.64], [-8.49, 2.93, 25.67], [-0.02, 1.32, 25.05], [-0.01, 3.98, 24.42], [-8.51, 0.27, 23.8], [-10.21, 2.36, 22.79], [-8.38, 3.9, 22.33], [-8.77, 1.26, 21.31], [-10.19, 4.68, 21.21]], "largest_force_eV_per_A": 0.059}, "run_times": ["structure search with the learned potential PET-MAD and D3 (96 atoms): 159 s on 16 vCPUs (AMD EPYC).", "r²SCAN+rVV10 relaxation of a slab in our DFT code, 3 runs (48 to 96 atoms): 56 to 194 s each on 16 vCPUs (AMD EPYC).", "r²SCAN+rVV10 single point of a slab in our DFT code, 3 runs (48 to 96 atoms): 48 to 552 s each on 16 vCPUs (AMD EPYC, Intel Xeon)."]}